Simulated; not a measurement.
{"material": "Fd-3m LaRu₂(111) on Fm-3m Pd(111)", "family": "joints between two conductors", "design": {"substrate": "Pd", "film": "LaRu2", "fit": 1}, "method": "One abrupt interface between two stoichiometric slabs in vacuum, at 0 K, with the film strained to the substrate. Indices are on the axes of each space group's standard setting. Each crystal was relaxed beforehand in r²SCAN+rVV10 in VASP. The learned potential PET-MAD ranked its faces and endings, and with D3 chose the arrangement, and but for magnetic metals and some other magnets set the film's thinning and inner displacements and each slab's far face, which DFT holds as they are. r²SCAN+rVV10 in our DFT code (PAW, 480 eV, dipole correction) relaxed up to 6 Å on each side of the interface, and the same atoms of each slab alone, for up to three pairs of endings. The values are those of the pair with the highest work of separation less the cost of its two cuts, which is the potential's less what the bare slabs gain in DFT.", "check_against_measurements": {"summary": "The works were compared with published values for 30 pairs. The 6 pairs of solid elements, whose values rest on estimated surface energies, were 0.27 J/m² off (root mean square), but the 24 of a metal on a carbide, nitride or boride, mostly measured as liquid drops and then raised by 28% (the median by which the solid metals' calculated surface energies exceed their liquids' measured surface tensions), were 1.3 J/m² too high on average, and their differences hardly beat predicting none (1.15 against 1.26 J/m²). The work functions of 41 faces, nearly all of elements, were 0.31 eV off, and 0.11 eV too low on average. Works between other compounds, and the distance, are unchecked. About a fifth of the library was added after this comparison: most of its magnets, ordered alloys and semimetals, every crystal of over 24 atoms, and those with Pr, Nd or a noble gas.", "properties": {"work of separation": {"bar": "missed, with an error in a change of 1.18 J/m², against a bar of 0.45 and 1.44 for predicting no change", "least_change_taken_as_resolved": "1.45 J/m²"}, "contact potential": {"bar": "missed, with an error in a change of 0.41 eV, against a bar of 0.30 and 0.82 for predicting no change", "least_change_taken_as_resolved": "0.45 eV"}}}, "warnings": ["Nothing tests how far the two crystals would react in time, or whether this interface could be grown. Other faces, endings or oxygen contents can give very different values."], "substrate": {"formula": "Pd", "space_group": "Fm-3m", "lattice_lengths_A": [3.897, 3.897, 3.897], "face": "(111)", "cells_in_the_ending": 1, "outer_planes_before_relaxing": "Pd, Pd at 2.3 Å", "bare_work_function_eV": 5.33}, "film": {"formula": "LaRu2", "space_group": "Fd-3m", "lattice_lengths_A": [7.657, 7.657, 7.657], "face": "(111)", "cells_in_the_ending": 1, "outer_planes_before_relaxing": "Ru, La at 0.6 Å, Ru₃ at 2.2 Å", "on_the_relaxed_bare_face": "each element's outermost atom lies at a depth of 0.0 Å for La and 0.0 Å for Ru", "note": "The lattice lengths are the unstrained crystal's, and the bare levels the strained film's.", "bare_work_function_eV": 2.87}, "fit": "1 cell of LaRu₂(111) on 4 of Pd(111), with [1-10] along [10-1], in 26.3 Å² and 42 atoms; the film is strained by +1.8% and +1.8% in the plane and −2.9% along its normal", "values": {"work_of_separation_J_per_m2": 3.4, "shortest_distance_across_A": 2.51, "contact_potential_eV": -2.46}, "standard_errors": {}, "definitions": {"work_of_separation_J_per_m2": "The energy to part the interface into two relaxed slabs, with the film still strained.", "shortest_distance_across_A": "The shortest distance between an atom of the substrate and one of the film.", "contact_potential_eV": "The film's work function less the substrate's, on the bare faces that join."}, "search": ["the learned potential PET-MAD, with D3's dispersion, relaxed 32 placings of 2 pairs of endings, and has a work of separation of 3.88 J/m² for this one", "LaRu₂ ends, before relaxing and in one cell of its face, in Ru, La at 0.6 Å, Ru₃ at 2.2 Å"], "other_endings": ["in the same DFT with LaRu₂ ending in La, Ru₃ at 1.7 Å, which ranks 0.93 J/m² behind: contact potential −3.21 eV and work of separation 2.41 J/m², with a bare work function of 2.12 eV for LaRu₂ and La–Pd nearest across (its joined cell's furthest atom, of Pd, moved 0.77 Å)"], "bonding": "shortest distance across 2.51 Å (La–Pd, the film's atom first); contacts within 1.17 times their covalent radii and 0.7 Å of both atoms' shortest: La–Pd 3.8 per nm² at 2.51 Å, Ru–Pd 11.4 per nm² at 2.67–2.68 Å", "structure": {"cell_A": [[5.512, 0.0, 0.0], [-2.756, 4.773, 0.0], [0.0, 0.0, 40.32]], "symbols": "Pd Pd Pd Pd Pd Pd Pd Pd Pd Pd Pd Pd Pd Pd Pd Pd Pd Pd Pd Pd Pd Pd Pd Pd La Ru Ru Ru La Ru La Ru Ru Ru La Ru La Ru Ru Ru La Ru", "substrate_atoms": 24, "positions_from_the_learned_potential_A": [[1.38, 0.8, 7.46], [0.0, 1.59, 9.71], [-1.38, 2.39, 11.94], [1.37, 0.8, 14.18], [0.0, 1.59, 16.52], [0.01, 0.0, 18.83], [0.0, 3.18, 7.46], [-1.38, 3.97, 9.71], [2.76, 4.77, 11.94], [0.0, 3.18, 14.18], [-1.4, 3.96, 16.38], [-1.37, 2.39, 18.82], [4.14, 0.8, 7.46], [2.76, 1.59, 9.71], [1.38, 2.39, 11.94], [4.14, 0.8, 14.18], [2.76, 1.63, 16.38], [2.77, 0.0, 18.44], [2.76, 3.18, 7.46], [1.38, 3.97, 9.71], [0.0, 4.77, 11.94], [2.76, 3.18, 14.14], [1.42, 3.96, 16.38], [1.38, 2.39, 18.82], [-0.04, 0.73, 32.86], [-1.34, 3.74, 31.38], [2.71, 1.54, 31.27], [1.25, 3.75, 31.4], [-0.05, 1.66, 29.71], [2.7, 0.14, 29.18], [2.69, 3.3, 28.65], [4.14, 0.86, 27.06], [-0.07, 3.18, 27.07], [1.3, 0.84, 27.04], [2.73, 3.2, 25.36], [-0.01, 1.64, 24.97], [2.75, 0.02, 24.32], [1.28, 2.32, 22.67], [0.0, 0.13, 22.65], [-1.3, 2.32, 22.69], [-0.0, 4.75, 20.94], [2.76, 3.17, 20.93]], "relaxed_positions_A": [[1.38, 0.8, 7.46], [0.0, 1.59, 9.71], [-1.38, 2.39, 11.94], [1.36, 0.81, 14.19], [-0.01, 1.6, 16.52], [0.01, -0.0, 18.84], [0.0, 3.18, 7.46], [-1.38, 3.97, 9.71], [2.76, 4.77, 11.94], [-0.01, 3.18, 14.19], [-1.42, 3.97, 16.41], [-1.37, 2.39, 18.85], [4.14, 0.8, 7.46], [2.76, 1.59, 9.71], [1.38, 2.39, 11.94], [4.13, 0.81, 14.19], [2.75, 1.63, 16.41], [2.77, -0.01, 18.48], [2.76, 3.18, 7.46], [1.38, 3.97, 9.71], [0.0, 4.77, 11.94], [2.75, 3.19, 14.16], [1.4, 3.97, 16.39], [1.39, 2.39, 18.84], [-0.03, 0.76, 32.89], [-1.33, 3.77, 31.41], [2.71, 1.57, 31.3], [1.25, 3.78, 31.43], [-0.05, 1.69, 29.74], [2.7, 0.18, 29.21], [2.69, 3.33, 28.68], [4.14, 0.89, 27.08], [-0.06, 3.21, 27.1], [1.31, 0.87, 27.07], [2.73, 3.19, 25.41], [-0.02, 1.6, 25.01], [2.73, 0.01, 24.37], [1.27, 2.33, 22.68], [-0.01, 0.14, 22.68], [-1.27, 2.32, 22.7], [0.0, 4.77, 20.99], [2.76, 3.18, 20.99]], "largest_force_eV_per_A": 0.04}, "run_times": ["structure search with the learned potential PET-MAD and D3 (42 atoms): 153 s on 16 vCPUs (AMD EPYC).", "r²SCAN+rVV10 relaxation of a slab in our DFT code, 3 runs (24 to 42 atoms): 27 to 246 s each on 16 vCPUs (AMD EPYC).", "r²SCAN+rVV10 single point of a slab in our DFT code, 3 runs (24 to 42 atoms): 50 to 292 s each on 16 vCPUs (AMD EPYC).", "r²SCAN+rVV10 relaxation of a slab in our DFT code, 2 runs (18 atoms): 183 to 187 s each on 16 vCPUs (AMD EPYC).", "r²SCAN+rVV10 single point of a slab in our DFT code, 2 runs (18 atoms): 68 to 77 s each on 16 vCPUs (AMD EPYC)."]}